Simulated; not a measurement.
{"formula": "Mn2TiO4", "space_group": "P4_322", "property": "lattice thermal conductivity", "of": {"temperature_K": 300}, "method": {"name": "the phonons' Boltzmann equation with three-phonon, four-phonon and isotope scattering but none by spins, and wave-like tunnelling between branches, on forces from r²SCAN+U", "program": "The DFT code, phono3py 4.13 and FourPhonon 1.3, with our own scripts for the force constants", "known_error": "In our test of r²SCAN near 300 K on 44 crystals that are bonded in three dimensions, it lay typically 13% above single crystals' measured values and 50% above polycrystals', and one in ten was off by a factor of 2. None of those was a metal or a magnet, or held hydrogen."}, "notes": ["The crystal is taken as perfectly ordered, and any mixing of its elements on one kind of site, as in a solid solution, would usually lower the conductivity, and greatly if their masses differ widely.", "The conductivity is a mean over directions, for the perfect lattice as it is at 0 K, whether or not that survives to this temperature.", "The force constants were fitted to the forces in 50 randomly displaced supercells, with Born charges found by perturbation theory with PBEsol+U, on the crystal as relaxed in that, with a U of 3.9 eV on Mn.", "The forces are those of the ferrimagnetic state that was calculated, at 0 K. Heat that the spins carry is left out, and so is their scattering of phonons. That scattering would lower the lattice's part, above all where the spins are disordered. In our test at 300 K, MnF₂, MnO and MnTe, and NiO and Fe₂O₃ with a U, came out at 0.7 to 1.4 times their measured conductivities, but Cr₂O₃ at 3.4 times.", "The strongest bonds set the cubic forces' share, which says little of a loosely held atom.", "The carriers' medians are weighted by the heat that each mode carries, and that of the free path needn't be the product of the other two. These medians follow whichever modes still carry the heat, so more scattering can raise them.", "Branches are counted from the lowest at each wavevector.", "The phonons' mesh has 245 wavevectors, and a listed mode's share of the heat is that of all its equivalent wavevectors together. The modes nearest Γ also stand for the longer waves that the mesh misses, so their shares, and those of the lowest frequencies, depend on the mesh.", "Tunnelling between branches is in the conductivity, and is left out of the shares of the heat and of the medians.", "The grains' walls are taken to scatter every phonon. The values by axis within one grain have the bulk crystal's tunnelling.", "An element's sites are numbered in the order in which the structure lists them.", "The heat capacity and the diffusivity too are the vibrations' alone.", "Wavevectors q are in the reciprocal axes of the conventional cell.", "The remaining notes are on the crystal's structure and ground state.", "In our tests on oxides of divalent Mn or Ni, the gap in r²SCAN with a U was mostly too narrow, by up to 1.8 eV.", "r²SCAN+U can choose the wrong magnetic order, or give one to a crystal that really has none."], "structure": {"cell": {"a": 6.168, "c": 8.59}, "sites": [["Mn", "4a", 0, 0.2528, 0], ["Mn", "4c", 0.2512, 0.2512, 0.625], ["Ti", "4b", 0.5, 0.245, 0], ["O", "8d", 0.0354, 0.2716, 0.2538], ["O", "8d", 0.2702, 0.4845, 0.0209]], "relaxed_in": "r²SCAN+U (U = 1.7 eV on Mn and 1.4 eV on Ti)", "starting_structure": "a calculated one from the Materials Project"}, "values": {"conductivity_W_per_m_K": 7.1, "conductivity_by_axis_W_per_m_K": {"a": 7.0, "b": 7.0, "c": 7.3}, "isotopically_pure_conductivity_W_per_m_K": 7.1, "conductivity_in_100_nm_grains_W_per_m_K": 3.8, "conductivity_by_axis_within_one_100_nm_grain_W_per_m_K": {"a": 3.8, "b": 3.8, "c": 3.9}, "frequency_below_which_heat_is_carried_in_100_nm_grains_cm-1": {"50%": 66, "90%": 168}, "percent_of_heat_by_the_lowest_three_branches_in_100_nm_grains": 77, "lattice_thermal_diffusivity_mm2_per_s": 2.5, "isochoric_heat_capacity_MJ_per_m3_K": 2.81, "heat_carriers": {"median_free_path_nm": 96, "median_speed_km_per_s": 3.6, "median_lifetime_ps": 24, "percent_of_heat_capacity_that_carries_half_the_heat": 0.31}, "frequency_below_which_heat_is_carried_cm-1": {"50%": 55, "90%": 101}, "percent_of_heat_by_frequency_cm-1": {"0 to 40": 29, "40 to 60": 29, "60 to 80": 24, "80 to 100": 8, "100 to 120": 2, "120 to 140": 2, "140 to 160": 1, "160 to 180": 1, "over 180": 5}, "percent_of_heat_by_branch": {"1": 26, "2": 36, "3": 27, "4": 2, "5": 1, "6": 1, "7 to 84": 8}, "modes_that_carry_the_most_heat": [{"branch": 3, "at": "q = (1/7, 0, 0)", "equivalent_wavevectors": 4, "frequency_cm-1": 56, "speed_km_per_s": 7.0, "lifetime_ps": 32, "percent_of_heat": 9.2}, {"branch": 2, "at": "q = (1/7, 0, 0)", "equivalent_wavevectors": 4, "frequency_cm-1": 31, "speed_km_per_s": 4.0, "lifetime_ps": 93, "percent_of_heat": 8.8}, {"branch": 3, "at": "q = (1/7, 0, 1/5)", "equivalent_wavevectors": 8, "frequency_cm-1": 79, "speed_km_per_s": 6.7, "lifetime_ps": 15, "percent_of_heat": 6.8}, {"branch": 2, "at": "q = (1/7, 0, 1/5)", "equivalent_wavevectors": 8, "frequency_cm-1": 38, "speed_km_per_s": 3.4, "lifetime_ps": 40, "percent_of_heat": 4.8}, {"branch": 1, "at": "q = (0, 0, 1/5)", "equivalent_wavevectors": 2, "frequency_cm-1": 31, "speed_km_per_s": 3.9, "lifetime_ps": 98, "percent_of_heat": 4.5}, {"branch": 2, "at": "q = (1/7, 1/7, 1/5)", "equivalent_wavevectors": 8, "frequency_cm-1": 52, "speed_km_per_s": 3.7, "lifetime_ps": 30, "percent_of_heat": 3.7}, {"branch": 3, "at": "q = (0, 0, 1/5)", "equivalent_wavevectors": 2, "frequency_cm-1": 50, "speed_km_per_s": 6.3, "lifetime_ps": 30, "percent_of_heat": 3.6}, {"branch": 2, "at": "q = (0, 0, 1/5)", "equivalent_wavevectors": 2, "frequency_cm-1": 31, "speed_km_per_s": 3.8, "lifetime_ps": 81, "percent_of_heat": 3.6}], "heat_capacity_weighted_anharmonic_linewidth_percent_of_frequency": 3.1, "cubic_forces_at_classical_thermal_displacements_percent_of_harmonic": 17, "four_phonon_percent_of_heat_carrying_phonons_scattering": 5, "tunnelling_percent_of_conductivity": 10}, "ground_state": {"method": "r²SCAN+U", "program": "dft", "energy_above_hull_meV_per_atom": 0, "magnetic_order": "ferrimagnetic"}, "notes_on_the_results": {"notes": ["The conductivity would be 5% higher without four-phonon scattering, and unchanged in the relaxation-time approximation.", "Our own correction for the longest sound waves, which phono3py's mesh samples poorly, gives 21% of the conductivity.", "Tunnelling isn't calculated again for the mean values without four-phonon scattering, with one isotope of each element and in grains, but is held at 0.68 W/(m K).", "By the fitted force constants, the lowest optical mode at Γ is 92 cm⁻¹, with 52% of its kinetic energy on Mn (38% on Mn1 and 14% on Mn2), 32% on Ti and 16% on O; and the lowest mode of the waves that double the cell, at Z, is 70 cm⁻¹, moving the atoms mostly perpendicular to c, with 52% of its kinetic energy on Mn (28% on Mn1 and 24% on Mn2), 25% on O (13% on O1 and 12% on O2) and 23% on Ti.", "A separate calculation of its harmonic spectrum, by frozen waves, found no imaginary mode at its own wavevectors."]}, "run_times": {"this_property": ["Drawing of randomly displaced supercells: 4 s on 4 vCPUs (Intel Xeon).", "r²SCAN+U single point, 14 runs (spin-polarised): from 63 s (140 atoms, 6 k-points) to 2.9 min (84 atoms, 18 k-points) on 16 vCPUs, summing to 22 min.", "r²SCAN+U single point, 34 runs (spin-polarised): from 90 s to 8.3 min (both of those: 84 atoms, 2×2×2 k-mesh) on 4 vCPUs, summing to 1.7 h.", "r²SCAN+U single point, 6 runs (140 atoms, spin-polarised): from 5 s (6 k-points) to 7 s (12 k-points) on one H100 GPU, summing to 34 s.", "PBEsol+U single point, 2 runs (28 atoms, spin-polarised): 26 s (36 k-points) and 54 s (108 k-points) on 4 vCPUs.", "PBEsol+U relaxation (28 atoms, 36 k-points, spin-polarised, 5 steps): 16 s on 16 vCPUs (AMD EPYC).", "PBEsol+U single point with band energies (28 atoms, 108 k-points, bands at 42 k-points, spin-polarised): 37 s on 16 vCPUs (AMD EPYC).", "PBEsol+U single point with band energies (28 atoms, 108 k-points, bands at 3 k-points, spin-polarised): 59 s on 4 vCPUs (AMD EPYC).", "PBEsol+U DFPT permittivity and Born charges with their ground state (28 atoms, 54 k-points, 192-point k-mesh for the field's response in a reduced basis, spin-polarised): 6.4 min on 32 vCPUs (Intel Xeon).", "phono3py and FourPhonon, phonon Boltzmann transport with three-phonon scattering and randomly sampled four-phonon processes, after a fit of force constants to given forces (28 atoms, 245 three-phonon q-points): 4.5 min on 16 vCPUs (Intel Xeon).", "Together these used 18 vCPU-hours and 34 s of an H100."]}}